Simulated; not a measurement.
{"formula": "Ba2In2O5", "space_group": "C2/c", "property": "surface energy and band edges", "of": {"face": "(1 0 -1)", "terminations": ["In2O3, with Ba2O2 at 2.17 Å beneath it as cut", "Ba2O2, with In2O3 at 2.17 Å beneath it as cut"]}, "method": {"name": "r²SCAN on a slab, with HSE06 for the band edges that are marked so", "program": "dft", "known_error": "In our tests on ten faces, ionisation energies were on average 0.4 eV off in HSE06 and 0.8 in r²SCAN, and up to 1.1 and 1.7 too low (MgO), and seven faces' affinities 0.3 and 0.4 eV off on average, and up to 0.9 and 1.2; the surface energy is untested."}, "notes": ["The cut breaks 11.7 Ba–O (2.65 to 3.00 Å) and 5.8 In–O (2.18 Å) bonds per nm², for the two new faces together.", "The slab's two sides differ, so its energy and stress are their means, and any pair of numbers is in the order of the terminations.", "The slab is bare and stoichiometric. A learned potential (PET-OMat) chose its cut and starting positions, from which r²SCAN relaxed it, with its middle held. A reconstruction may have been missed.", "The remaining notes are on the crystal's structure and ground state.", "The gap of an oxide of Zn, Cd, In or tetravalent Sn in r²SCAN is often half the real one."], "caution": "The crystal's structure or ground state is in some doubt; see the notes after the results.", "values": {"mean_surface_energy_J_per_m2": 0.83, "ionisation_energy_eV": [5.76, 3.44], "electron_affinity_eV": [4.44, 2.13], "ionisation_energy_hse06_eV": [6.2, 3.97], "electron_affinity_hse06_eV": [4.13, 1.9], "mean_tensile_surface_stress_averaged_over_directions_N_per_m": 1.3, "outer_atoms_move_out_from_slab_middle_A": [{"O": {"least": -0.13, "greatest": 0.16}, "In": -0.08}, {"O": -0.08, "Ba": -0.1}]}, "structure": {"cell": {"a": 10.415, "b": 5.986, "c": 10.404, "beta": 113.13}, "sites": [["Ba", "4c", 0.25, 0.25, 0], ["Ba", "4e", 0, 0.2306, 0.25], ["In", "8f", 0.1385, 0.2297, 0.6383], ["O", "4a", 0, 0, 0], ["O", "4d", 0.25, 0.25, 0.5], ["O", "4e", 0, 0.7479, 0.25], ["O", "8f", 0.2011, 0.445, 0.2052]], "relaxed_in": "r²SCAN", "starting_structure": "a calculated one from the Materials Project", "slab": {"atoms": 90, "thickness_A": 21.7, "surface_cell": {"a": 5.99, "b": 11.47, "gamma": 90.0}}}, "ground_state": {"method": "r²SCAN", "program": "dft", "energy_above_hull_meV_per_atom": 34, "magnetic_order": "none"}, "notes_on_the_results": {"notes": ["The remaining notes are on the crystal's structure and ground state.", "Another structure of this formula, one from the Materials Project in space group Ima2, lies 33 meV per atom below the crystal."]}, "run_times": {"this_property": ["The learned potential PET-OMat, first guess at the structure, which DFT may not use (18 atoms): 6 s on 4 vCPUs (AMD EPYC).", "The learned potential PET-OMat, screening and relaxations of candidate slabs, 3 runs (at most 128 atoms): from 2.0 min (1 face) to 9.4 min (15 faces) on 16 vCPUs (Intel Xeon), summing to 14 min.", "r²SCAN single point, 20 runs: from 8 s (36 atoms, 20 k-points) to 13 min (108 atoms, 30 k-points, cell with vacuum) on 16 vCPUs, summing to 40 min.", "r²SCAN single point, 2 runs (18 atoms): 23 s (40 k-points) and 27 s (48 k-points) on 4 vCPUs (Intel Xeon).", "r²SCAN relaxation in a fixed cell, 7 runs (cell with vacuum): from 40 s (54 atoms, 6 k-points, 5 steps) to 2.8 min (108 atoms, 6 k-points, 9 steps) on 16 vCPUs, summing to 13 min.", "r²SCAN single point with band energies, 3 runs (cell with vacuum): from 73 s (90 atoms, 8 k-points, bands at 18 k-points) to 14 min (108 atoms, 30 k-points, bands at 14 k-points) on 16 vCPUs, summing to 21 min.", "r²SCAN single point with band energies, 2 runs (18 atoms, bands at 1 k-point): 13 s (24 k-points) and 21 s (64 k-points) on 4 vCPUs (Intel Xeon).", "HSE06 single point, 4 runs: from 14 s (18 atoms, 64 k-points) to 5.0 min (72 atoms, 4 k-points, cell with vacuum) on 16 vCPUs, summing to 10 min.", "Together these used 26 vCPU-hours.", "These runs were for 4 cuts of its faces together."]}}